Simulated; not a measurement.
{"title": "Diffusion of Cd through RhAl, by Rh vacancies", "series": ["Cd in intermetallic compounds, on a host atom's site", "Guests in RhAl, on the Rh site"], "method": "Plane-wave PAW DFT in our DFT code, in a neutral periodic cell of the ideal crystal, of fixed size, at 0 K, with no zero-point energy or spin–orbit coupling. The learned potential PET-OMat-S 1.0 proposed starting structures, and gives none of the values. r²SCAN relaxed them with quicker settings: a 2×2×2 k-mesh, a smearing of 0.2 eV, coarser grids, larger cores for a host's late metals, and plane waves that fade out around 390 eV. r²SCAN's energies are single points at those structures, on a 8×8×8 mesh (interpolated from a coarser one) with that cutoff at 450 eV and a search for lower electronic and magnetic states, and are extrapolated from a smearing of 0.1 eV to none. PBEsol, RPBE and optB86b-vdW gave single points on the coarse mesh, with spin only where r²SCAN has moments and with those structures stretched to each one's own lattice, and take r²SCAN's correction for the mesh.", "search": "The potential found 7 forms and tried 40 paths between them. r²SCAN then made 10 relaxations, screened the saddles that could matter by single points, and made 6 climbing-image elastic bands, from bent starts. No saddle's vibrations were calculated. The search allows one vacancy, within 5.4 Å of the guest, and at most one host atom on a wrong site, so it leaves out clusters of vacancies. This is diffusion through the perfect lattice, while in a real film grain boundaries are often much faster.", "definitions": "The migration barrier is the highest saddle of the lowest path found on which the guest can travel without end, over the defect's lowest form. The pair has to travel as a whole, so the vacancy must also get round the guest, or leave it and come back. A binding energy is positive where the two attract. The activation energies are the highest saddle over the lone guest on its site, with and without the cost of making the vacancy, and hold at low temperature while few guests are paired. But where a vacancy costs less than the binding energy, most guests on these sites are paired in equilibrium, so the one with equilibrium vacancies counts from the pair, and equals the migration barrier. Clusters aren't allowed for. A guest that prefers another sort of site has to pay that difference too. A removed host atom goes to a reservoir at either of two limits. Each is where the host meets that pure element (face-centred cubic Rh; face-centred cubic Al) or, if that comes first, where the other element's vacancies cost nothing. Each method has its own limits, which are named as in r²SCAN. These are outer bounds, which ignore antisites, the host's other compounds and any that the guest would form. A relaxation volume is by how much the defect would swell a free crystal, and directions are on the conventional cell's three axes.", "known_errors": "Against measurements, the main method's activation energies with equilibrium vacancies, taken at a pure element's chemical potential or midway between the two and not at these records' narrower limits, were 51% off on average (2.25 eV, and at worst 101% too high, for Mo in MoSi₂) for 10 cases in TiC, ZrC, NbC, NiAl, MoSi₂, TiSi₂, CoSi₂ and TiN, and 9 were too high. That misses our mark for the values. The other functionals erred alike. The cell's size and the search's limits explain a part. The rest, which wasn't tested, is probably that real samples are off stoichiometry, and diffuse by clusters of defects or along boundaries. So diffusion in a real film may be many decades faster. The barrier wasn't checked apart from the other terms. In tests, a final mesh 1.6 times as dense moved 9 barriers by 0.01 eV on average (0.4% of their size, and 0.03 eV at most), and 21 vacancies' formation energies by 0.03 eV on average (1.4% of their size, and 0.13 eV at most). Cells of twice the size moved 14 barriers by 0.09 eV on average (3.0% of their size, and 0.39 eV at most), and 12 vacancies' formation energies by 0.07 eV on average (2.3% of their size, and 0.29 eV at most). VASP in our DFT code's place moved 7 barriers by 0.01 eV on average (0.3% of their size, and 0.02 eV at most), and 4 vacancies' formation energies by 0.01 eV on average (0.3% of their size, and 0.02 eV at most). The search can miss a lower path or form. Of 53 routes that a test searched again, twice as hard and with other potentials, 4 ended with a saddle or a resting form over 0.1 eV lower, and 2 with one that much higher, by up to 23% of the barrier. Binding energies are less sure in proportion. The denser mesh moved 7 of them by 0.03 eV on average (9% of their size, and 0.06 eV at most), and the larger cells moved 10 by 0.04 eV (10%, and 0.14 eV at most).", "doubts": ["Some of these results are doubtful; see the notes after them."], "host": {"name": "RhAl", "structure": "CsCl type", "space_group": "Pm-3m (221)", "r²SCAN lattice constants, Å": [2.979, 2.979, 2.979], "r²SCAN bulk modulus, GPa": 213, "supercell": "108 sites, at least 12.64 Å from their images", "formation energy, eV per atom": {"r²SCAN": -1.16, "PBEsol": -1.09, "RPBE": -1.06, "optB86b-vdW": -1.07}, "r²SCAN mean Bader charges, e": {"Rh": -2.15, "Al": 2.15}, "r²SCAN chemical potentials, in eV from the pure elements'": {"Rh-rich (where Al vacancies cost nothing)": {"Rh": -0.2, "Al": -2.13}, "Al-rich (where Rh vacancies cost nothing)": {"Rh": -1.98, "Al": -0.34}}}, "values": {"migration barrier, eV": {"r²SCAN": 3.57, "PBEsol": 3.49, "RPBE": 3.13, "optB86b-vdW": 3.3}, "vacancy's formation energy, eV": {"against pure Rh": {"r²SCAN": 1.98, "PBEsol": 1.94, "RPBE": 1.82, "optB86b-vdW": 1.85}, "Rh-rich (where Al vacancies cost nothing)": {"r²SCAN": 1.78, "PBEsol": 1.94, "RPBE": 1.59, "optB86b-vdW": 1.73}, "Al-rich (where Rh vacancies cost nothing)": {"r²SCAN": 0.0, "PBEsol": 0.0, "RPBE": 0.0, "optB86b-vdW": 0.0}}, "activation energy with equilibrium vacancies, eV": {"Rh-rich (where Al vacancies cost nothing)": {"r²SCAN": 5.11, "PBEsol": 5.2, "RPBE": 4.5, "optB86b-vdW": 4.81}, "Al-rich (where Rh vacancies cost nothing)": {"r²SCAN": 3.57, "PBEsol": 3.49, "RPBE": 3.13, "optB86b-vdW": 3.3}}, "binding energy of the lowest pair, eV": {"r²SCAN": 0.24, "PBEsol": 0.23, "RPBE": 0.22, "optB86b-vdW": 0.22}, "activation energy at a fixed concentration of vacancies, eV": {"r²SCAN": 3.33, "PBEsol": 3.26, "RPBE": 2.91, "optB86b-vdW": 3.08}, "r²SCAN binding energy of a pair 5.16 Å apart, eV": 0.21, "the path's highest hop that moves the guest": {"in which": "an atom of Al moves 2.37 Å and the guest moves 2.26 Å", "its top over the lowest pair, eV": {"r²SCAN": 1.39, "PBEsol": 1.35, "RPBE": 1.2, "optB86b-vdW": 1.28}}, "directions": "That barrier is for travel in all three dimensions.", "agreement": "r²SCAN, PBEsol, RPBE and optB86b-vdW put the migration barrier from 3.13 to 3.57 eV, a spread of 12% of r²SCAN's value."}, "rates": {"about": "Each is log₁₀ of a rate in s⁻¹, as ν exp(−E/kT) with that functional's energy. ν is 4.2 THz, the frequency in a sine-shaped well of the limiting hop's r²SCAN height, length and mass. That leaves out the entropy and the number of equivalent hops, which can add two or more decades, and an error of 0.1 eV is 0.75 decades at 400 °C.", "one pair's passages over the highest saddle": {"100 °C": {"r²SCAN": -35.6, "PBEsol": -34.5, "RPBE": -29.7, "optB86b-vdW": -31.9}, "400 °C": {"r²SCAN": -14.1, "PBEsol": -13.5, "RPBE": -10.8, "optB86b-vdW": -12.1}, "800 °C": {"r²SCAN": -4.1, "PBEsol": -3.8, "RPBE": -2.1, "optB86b-vdW": -2.9}}}, "the lowest form, in r²SCAN": {"form": "The guest is on a site of Rh, 0.05 Å from its centre. Empty site: Rh (4.2 Å from the guest).", "guest's nearest atoms' distances, Å": {"Al": [2.68, 2.68, 2.68, 2.68, 2.69, 2.69, 2.71, 2.71], "Rh": [2.94, 2.95, 2.96, 2.96, 3.0, 3.0]}, "guest's Bader charge, e": -0.5, "guest's Bader volume, Å³": 17.7, "guest's moment, μB": 0.0, "relaxation volume, Å³": 3.7, "atoms around the guest (x y z from it, Å)": "Al 1.52 -1.55 -1.58; Al -1.58 -1.55 1.52; Al -1.58 1.55 1.52; Al 1.52 1.55 -1.58; Al 1.60 -1.45 1.60; Al 1.60 1.45 1.60; Al -1.58 -1.54 -1.58; Al -1.58 1.54 -1.58; Rh -0.08 0.00 2.94; Rh 2.94 0.00 -0.07; Rh -0.03 -2.96 -0.03; Rh -0.03 2.96 -0.03; Rh -0.03 0.00 -3.00; Rh -3.00 0.00 -0.03"}, "the highest saddle, in r²SCAN": {"on a hop in which": "an atom of Rh moves 3.05 Å", "that atom's nearest atoms' distances, Å": {"Al": [2.31, 2.31, 2.35, 2.35]}, "guest's nearest atoms' distances, Å": {"Al": [2.67, 2.67, 2.68, 2.68, 2.7, 2.7, 2.73, 2.73], "Rh": [2.9, 2.96, 3.01, 3.02, 3.02, 3.17]}, "guest's Bader charge, e": -0.61, "guest's Bader volume, Å³": 18.7, "guest's moment, μB": 0.0, "relaxation volume, Å³": 10.9, "atoms around the guest (x y z from it, Å)": "Al 1.56 -1.53 1.53; Al 1.56 1.53 1.53; Al -1.51 -1.77 1.32; Al -1.51 1.77 1.32; Al -1.50 1.56 -1.61; Al -1.50 -1.56 -1.61; Al 1.58 1.54 -1.60; Al 1.58 -1.54 -1.60; Rh -2.90 0.00 -0.05; Rh 2.96 0.00 -0.04; Rh 0.04 0.00 -3.01; Rh 0.07 -3.02 -0.09; Rh 0.07 3.02 -0.09; Rh -1.45 0.00 2.81"}, "path": {"about": "Energies here are r²SCAN's with the quicker settings, over form A, which is the lowest with the final ones. These hops can be repeated without end, and each round advances the guest by 2.11 Å along [1 -1 0] on average.", "forms": {"A": {"energy, eV": 0.0, "form": "The guest is on a site of Rh, 0.05 Å from its centre. Empty site: Rh (4.2 Å from the guest)."}, "B": {"energy, eV": 0.16, "form": "The guest is on a site of Rh, 0.02 Å from its centre. Empty site: Rh (3.0 Å from the guest)."}, "C": {"energy, eV": 0.74, "form": "The guest is on a site of Al, 0.28 Å from its centre. Empty or shared site: Rh (2.3 Å from the guest). An atom of Al (2.7 Å from the guest) stands on a site of Rh."}}, "hops": [{"from": "A", "to": "B", "in which": "an atom of Rh moves 3.05 Å", "top, eV": 3.43}, {"from": "B", "to": "A", "in which": "an atom of Rh moves 3.05 Å", "top, eV": 3.43}, {"from": "A", "to": "C", "in which": "an atom of Al moves 2.37 Å and the guest moves 2.26 Å", "top, eV": 1.38}, {"from": "C", "to": "C", "in which": "an atom of Al moves 2.44 Å and an atom of Al moves 2.44 Å", "top, eV": 2.27}, {"from": "C", "to": "A", "in which": "an atom of Al moves 2.37 Å and the guest moves 2.26 Å", "top, eV": 1.38}]}, "notes_on_the_results": {"doubts": ["In r²SCAN the guest and a vacancy on the Rh sites still attract by 0.21 eV when 5.16 Å apart. If that comes from the cell's size, that site's solution, binding and activation energies are off by up to as much.", "A host atom's hop limits the path, and atoms can take wrong sites well under its top. Cycles with two host atoms on wrong sites weren't tried, so the barrier is an upper bound."]}, "run_times": ["r²SCAN relaxation of the perfect supercell, in our DFT code (108 atoms): 87 s on 16 vCPUs (AMD EPYC).", "r²SCAN single points at the full cutoff, on the fine mesh with a search for lower electronic states, and on the coarse mesh, in our DFT code, 7 runs (107 to 108 atoms): 42 to 54 s each on one H100.", "single points in PBEsol, RPBE, optB86b-vdW, in our DFT code, 4 runs (107 to 108 atoms): 11 to 22 s each on one H100.", "relaxations of a reference crystal or molecule in each functional, in our DFT code, 8 runs (1 to 2 atoms): 5 to 22 s each on 8 vCPUs (AMD EPYC, Intel Xeon 6975P-C, Intel Xeon Platinum 8488C).", "a search for forms and paths with the learned potential PET-OMat-S 1.0, which only proposes structures (107 atoms): 388 s on 8 vCPUs (AMD EPYC).", "a stretch of the search for the lowest path, which is many r²SCAN relaxations and elastic bands, in our DFT code (107 atoms): 93 s on one H100.", "a search for single sites' forms with the learned potential PET-OMat-S 1.0, which only proposes structures, 2 runs (107 to 108 atoms): 32 to 233 s each on 4 vCPUs (AMD EPYC).", "r²SCAN relaxations of one site, in our DFT code, 2 runs (107 to 108 atoms): 32 to 36 s each on 8 vCPUs (AMD EPYC, AMD EPYC 9755)."]}